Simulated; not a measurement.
{"formula": "MnTeS", "space_group": "F-43m", "property": "electric field gradients and quadrupole couplings", "method": {"name": "r²SCAN", "program": "dft", "known_error": "In our tests on 74 crystals, none a known magnet or with a U, 83 quadrupole couplings lay typically 10% from the measured ones, but small ones can be far off, and in four salts with nearly degenerate d orbitals Fe's Mössbauer splittings were mostly 1.6 to 3 times too large."}, "notes": ["The gradients are for atoms at rest. Vzz is the tensor's principal value of largest size. A coupling is the size of eQVzz/h, for the isotope's tabulated quadrupole moment Q (Stone, IAEA, INDC(NDS)-0833, 2021).", "Spin–orbit coupling is left out, which can move the gradients at and beside Te. In our tests it moved some heavy elements' by next to nothing, and Bi's in Bi₂Se₃ by over half.", "The gradients are those of the magnetic state, whose order, uneven filling of the orbitals or slight distortion can give a site a gradient or an asymmetry that the structure's symmetry forbids. Where it makes a site's atoms differ, the largest is given. An NQR line leaves out the hyperfine field of that order, which would split it.", "The remaining notes are on the crystal's structure and ground state.", "r²SCAN can choose the wrong magnetic order, or give one to a crystal that really has none."], "caution": "The crystal's structure or ground state is in some doubt; see the notes after the results.", "structure": {"cell": {"a": 10.359}, "sites": [["Mn", "16e", 0.1088, 0.1088, 0.1088], ["Te", "16e", 0.3712, 0.3712, 0.3712], ["S", "16e", 0.8828, 0.8828, 0.8828]], "relaxed_in": "r²SCAN", "starting_structure": "a guess, made by putting other elements into another crystal's structure, and relaxing or resizing it with learned potentials"}, "values": {"sites": {"Mn": {"Vzz_1e21_V_per_m2": -1.32, "asymmetry": 0.71, "Vzz_axis": "at 34° to its shortest bond (to S)", "isotope": "55Mn", "quadrupole_coupling_size_MHz": 10.5, "highest_NQR_line_MHz": 2.92}, "Te": {"Vzz_1e21_V_per_m2": 5.44, "asymmetry": 0.02}, "S": {"Vzz_1e21_V_per_m2": -2.47, "asymmetry": 0.05, "isotope": "33S", "quadrupole_coupling_size_MHz": 4.15, "highest_NQR_line_MHz": 2.07}}}, "ground_state": {"method": "r²SCAN", "program": "dft", "energy_above_hull_meV_per_atom": 139, "magnetic_order": "antiferromagnetic"}, "notes_on_the_results": {"notes": ["By Löwdin's projections, Mn's d orbitals hold 5.49 electrons, and dxy + dx²−y² − (dxz + dyz)/2 − dz² is −0.03, with z along the axis of Vzz. These counts move charge from anions to cations, so they compare only between sites with like neighbours, and to about 0.03 electron. A positive imbalance makes Vzz more positive, but uneven p orbitals, which aren't counted, often outweigh it.", "The remaining notes are on the crystal's structure and ground state.", "In its magnetic order, a distortion strains the crystal by up to 2.6% and shifts atoms by up to 0.09 Å, which is averaged out in the structure that is given.", "Calculated moments can open a gap as narrow as this crystal's in one that is really a metal, as r²SCAN's do in TaSe₂, though a real gap may also be wider."]}, "run_times": {"this_property": ["r²SCAN single point with electric field gradients (24 atoms, 72 k-points, spin-polarised): 79 s on 16 vCPUs (AMD EPYC).", "r²SCAN single point (24 atoms, 72 k-points, spin-polarised): 2.0 min on 16 vCPUs (AMD EPYC).", "Together these used 53 vCPU-minutes."]}}